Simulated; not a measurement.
{"formula": "Ca3MnGa3Ge2", "space_group": "P-62m", "property": "altermagnetism and spin splitting", "method": {"name": "r²SCAN", "program": "dft", "known_error": "Its classing of a given order agreed with a second analysis for all 137 antiferromagnets in our tests, so it is as sure as the calculated order and structure."}, "notes": ["The remaining notes are on the crystal's structure and ground state.", "r²SCAN can give a metal moments that are too large, or that the real one lacks, and can choose the wrong order."], "caution": "The crystal's structure or ground state is in some doubt; see the notes after the results.", "structure": {"cell": {"a": 7.046, "c": 4.343}, "sites": [["Ca", "3f", 0.4284, 0, 0], ["Mn", "1a", 0, 0, 0], ["Ga", "3g", 0.7609, 0, 0.5], ["Ge", "2d", "1/3", "2/3", 0.5]], "relaxed_in": "r²SCAN", "starting_structure": "a calculated one from the Alexandria database"}, "values": {"is_altermagnet": false, "largest_spin_moment_within_a_sphere_μB": 3.86}, "ground_state": {"method": "r²SCAN", "program": "dft", "energy_above_hull_meV_per_atom": 106, "magnetic_order": "antiferromagnetic"}, "notes_on_the_results": {"notes": ["In the calculated order, spins are opposed in all of the Mn–Mn pairs at 4.34 Å. The real crystal's pattern can be another.", "It isn't an altermagnet, since a translation takes one spin's atoms to the other's, which makes the two spins' bands the same at every k-point. None of the orders that were searched is one.", "The remaining notes are on the crystal's structure and ground state.", "A non-collinear magnetic order, of which none was calculated, is likely to be lower.", "In its magnetic order, a distortion shifts atoms by up to 0.01 Å, which is averaged out in the structure that is given."]}}